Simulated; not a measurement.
{"formula": "Pd6Cu5Sb", "space_group": "Cmmm", "property": "optical response and colour of a metal", "method": {"name": "r²SCAN", "program": "dft", "known_error": "In our tests on 21 metals, its reflectance near 633 nm missed the measured one by 4 percentage points in the median, but by 19 to 28 in copper, TiN and AuAl₂, and in an earlier test by 38 in VN."}, "notes": ["The spectrum is that of independent particles, without local fields or spin–orbit coupling. The free electrons' damping isn't calculated, but taken as 0.1 eV. The transitions between bands are smeared by 0.1 eV, and their lifetimes, which would smooth peaks and dips, are left out.", "A reflectance is a flat surface's at normal incidence, and the colour is that of its mirror reflection in daylight. They and ε are means over polarisations. The film is free-standing and has that mean ε, and the sunlight is AM1.5G. The sphere is far smaller than the wavelength, and a value for a range is a mean over photon energy.", "r²SCAN puts the filled d bands of Cu too high, so any transitions from them begin too low, in a true metal by some tenths of an eV.", "The lowest plasmon is taken as the first energy at which ε₁ rises through zero with an ε₂ under 2, or under 5 if that zero is sharp."], "values": {"unscreened_plasma_energy_of_free_electrons_eV": 5.03, "least_unscreened_plasma_energy_over_polarisations_eV": 4.41, "polarisation_of_plasmon_and_onset": "along c", "lowest_plasmon_eV": null, "interband_onset_eV": null, "reflectance_percent": {"450 nm": 56, "550 nm": 61, "633 nm": 61, "650 nm": 61}, "permittivity_at_633_nm": {"ε1": -6.4, "ε2": 18}, "interband_ε2": {"0.5 eV": 70, "0.75 eV": 44, "1 eV": 30, "1.25 eV": 28, "1.5 eV": 23, "2 eV": 18, "3 eV": 9.2, "5 eV": 5.5}, "plasmonic_quality_−ε1/ε2_at_633_nm": 0.36, "colour_CIELAB": {"L*": 82, "a*": -1, "b*": 4, "C*": 4}, "sunlight_absorbed_by_an_opaque_piece_percent": 35, "daylight_through_a_10_nm_film_percent": 26, "width_of_hyperbolic_range_eV": 0.0, "absorption_of_a_small_sphere_in_water_um2_per_um3": {"400 to 700 nm": 20, "700 to 1350 nm": 4.9}, "mean_interband_ε2_from_800_to_2500_nm": 36}, "structure": {"cell": {"a": 4.091, "b": 12.208, "c": 6.701}, "sites": [["Pd", "4k", 0, 0, 0.2425], ["Pd", "8n", 0, 0.3327, 0.2431], ["Cu", "2b", 0.5, 0, 0], ["Cu", "4i", 0, 0.1678, 0], ["Cu", "4j", 0, 0.1754, 0.5], ["Sb", "2c", 0.5, 0, 0.5]], "relaxed_in": "r²SCAN", "starting_structure": "a calculated one from the Open Quantum Materials Database"}, "ground_state": {"method": "r²SCAN", "program": "dft", "energy_above_hull_meV_per_atom": 0, "magnetic_order": "none"}, "notes_on_the_results": {"notes": ["The free electrons' plasma energy is 5.03 eV (4.7 along a, 4.4 along b and 5.9 along c). The plasmon is given for light polarised along c, where the crystal conducts best. That polarisation's ε₁ first rises through zero at 6.78 eV, but with an ε₂ of 3.7 that is too damped to count as a plasmon. With such a loss a zero counts only if its width is under a fifth of its energy, and this one's width is 5.51 eV. That polarisation has no plasmon up to 24 eV.", "For light polarised along c, the ε₂ of the transitions between bands is already over 1 at 0.3 eV, the lowest energy that is looked at, so no onset is given.", "At 633 nm, depending on the polarisation, it reflects 58% along a, 59% along b and 65% along c, a contrast of 7 points.", "The absorption of a small sphere of it in water has no strong, clear peak between 0.5 and 5 eV, but rises to 68 μm² per μm³ by 5 eV. The sphere's plasmon needs ε₁ near −3.5 and a small ε₂.", "From 4.61 eV to 5.77 eV, ε₁ is negative for one polarisation and positive for another, and that is the widest of several such stretches. But to count as hyperbolic it has to be larger in size than ε₂ in both, and no such range is 0.05 eV wide. Within that stretch it comes nearest at 4.95 eV, where ε is 0.45 + 5.5i along a, 0.05 + 5.3i along b and −0.47 + 5.7i along c."]}, "run_times": {"this_property": ["r²SCAN single point with independent-particle optics (12 atoms, 384 k-points, 194 bands, k·p interpolation between the k-points): 4.2 min on 4 vCPUs (AMD EPYC)."]}}